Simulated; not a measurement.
{"formula": "Zr4SnC2Te", "space_group": "P-6m2", "property": "plasma frequency and Fermi velocity", "method": {"name": "r²SCAN", "program": "The DFT code and BoltzTraP2 26.3.1", "known_error": "In our tests on 28 metals, its plasma frequencies missed the measured ones by 13% in the median and were mostly too high, most of all in the magnets Fe and FeSn, at 1.7 and 2.6 times the measured."}, "notes": ["BoltzTraP2 interpolated the bands from 280 irreducible k-points. The sums over the Fermi surface are at 300 K, without spin–orbit coupling. The plasma frequency is Drude's, unscreened. All electrons are taken to have one mean free path λ, which isn't calculated. Correlations that make electrons heavier are left out."], "values": {"plasma_frequency_eV": 4.0, "rms_fermi_velocity_1e5_m_per_s": 5.86, "resistivity_times_mean_free_path_1e-16_ohm_m2": 18.7, "lowest_plasma_frequency_eV": 2.01, "highest_plasma_frequency_eV": 4.68, "resistivity_times_mean_free_path_along_best_axis_1e-16_ohm_m2": 13.7, "resistivity_times_mean_free_path_along_worst_axis_1e-16_ohm_m2": 69.2}, "structure": {"cell": {"a": 3.472, "c": 13.943}, "sites": [["Zr", "2g", 0, 0, 0.3448], ["Zr", "2h", "1/3", "2/3", 0.1713], ["Sn", "1a", 0, 0, 0], ["C", "2i", "2/3", "1/3", 0.2573], ["Te", "1d", "1/3", "2/3", 0.5]], "relaxed_in": "r²SCAN", "starting_structure": "a calculated one from the Open Quantum Materials Database"}, "ground_state": {"method": "r²SCAN", "program": "dft", "energy_above_hull_meV_per_atom": 31, "magnetic_order": "none"}, "notes_on_the_results": {"notes": ["The plasma frequency is 4.68 eV in the ab plane and 2.01 along c, with a root mean square of 4.00. On their own k-mesh, these sums have 0.32 states per eV and atom at the Fermi level.", "The resistivity times λ is 13.7 × 10⁻¹⁶ Ω m² in the ab plane and 69.2 along c, with a harmonic mean of 18.7."]}, "run_times": {"this_property": ["r²SCAN single point with band energies, 2 runs (8 atoms, 363 k-points): 19 s (bands at 120 k-points) and 34 s (bands at 63 k-points) on 4 vCPUs (AMD EPYC).", "r²SCAN single point with band energies, 3 runs (8 atoms, 363 k-points): from 9 s (bands at 280 k-points) to 13 s (bands at 320 k-points) on 16 vCPUs (AMD EPYC), summing to 35 s.", "BoltzTraP2, band interpolation and Boltzmann transport, 3 runs (8 atoms, 7 bands): from 7 s (120 irreducible k-points) to 8 s (280 irreducible k-points) on 4 vCPUs (AMD EPYC), summing to 23 s.", "Together these used 14 vCPU-minutes."]}}